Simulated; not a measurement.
{"formula": "NiAl14", "space_group": "P4_2/mnm", "property": "plasma frequency and Fermi velocity", "method": {"name": "r²SCAN", "program": "The DFT code and BoltzTraP2 26.3.1", "known_error": "In our tests on 28 metals, its plasma frequencies missed the measured ones by 13% in the median and were mostly too high, most of all in the magnets Fe and FeSn, at 1.7 and 2.6 times the measured."}, "notes": ["BoltzTraP2 interpolated the bands from 5460 irreducible k-points. The sums over the Fermi surface are at 300 K, without spin–orbit coupling. The plasma frequency is Drude's, unscreened. All electrons are taken to have one mean free path λ, which isn't calculated. Correlations that make electrons heavier are left out."], "structure": {"cell": {"a": 9.61, "c": 5.059}, "sites": [["Ni", "2a", 0, 0, 0], ["Al", "4f", 0.4036, 0.4036, 0], ["Al", "8i", 0.0652, 0.7437, 0], ["Al", "8i", 0.132, 0.4569, 0], ["Al", "8j", 0.1753, 0.1753, 0.251]], "relaxed_in": "r²SCAN", "starting_structure": "a calculated one from the Open Quantum Materials Database"}, "values": {"plasma_frequency_eV": 6.14, "rms_fermi_velocity_1e5_m_per_s": 7.77, "resistivity_times_mean_free_path_1e-16_ohm_m2": 10.7, "lowest_plasma_frequency_eV": 6.03, "highest_plasma_frequency_eV": 6.37, "resistivity_times_mean_free_path_along_best_axis_1e-16_ohm_m2": 10.0, "resistivity_times_mean_free_path_along_worst_axis_1e-16_ohm_m2": 11.1}, "ground_state": {"method": "r²SCAN", "program": "dft", "energy_above_hull_meV_per_atom": 107, "magnetic_order": "none"}, "notes_on_the_results": {"notes": ["The plasma frequency is 6.03 eV in the ab plane and 6.37 along c, with a root mean square of 6.14. On their own k-mesh, these sums have 0.37 states per eV and atom at the Fermi level.", "The resistivity times λ is 11.1 × 10⁻¹⁶ Ω m² in the ab plane and 10.0 along c, with a harmonic mean of 10.7."]}, "run_times": {"this_property": ["r²SCAN single point with band energies, 20 runs (30 atoms, 90 k-points): from 15 s (bands at 60 k-points) to 1.8 min (bands at 910 k-points) on 16 vCPUs, summing to 18 min.", "BoltzTraP2, band interpolation and Boltzmann transport, 6 runs (30 atoms): from 5 s (16 bands, 27 irreducible k-points) to 40 s (18 bands, 2,035 irreducible k-points) on 4 vCPUs (AMD EPYC), summing to 78 s.", "BoltzTraP2, band interpolation and Boltzmann transport (30 atoms, 18 bands, 5,460 irreducible k-points): 4.0 min on 32 vCPUs (AMD EPYC).", "Together these used 7.0 vCPU-hours."]}}